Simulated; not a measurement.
{"formula": "BaY2Te4", "space_group": "Pnma", "property": "electric field gradients and quadrupole couplings", "method": {"name": "r²SCAN+rVV10", "program": "dft", "known_error": "In our tests on 74 crystals, 83 quadrupole couplings of various elements lay typically 10% from the measured ones, and within 25% four times in five, though small ones can be far off."}, "notes": ["The gradients are for atoms at rest. Vzz is the tensor's principal value of largest size. A coupling is the size of eQVzz/h, for the isotope's tabulated quadrupole moment Q (Stone, IAEA, INDC(NDS)-0833, 2021). A site's number counts its element's sites in the structure's order.", "Spin–orbit coupling is left out, which can move the gradients at and beside Te. In our tests it moved some heavy elements' by next to nothing, and Bi's in Bi₂Se₃ by over half.", "The remaining notes are on the crystal's structure and ground state.", "Without spin–orbit coupling, a narrow gap in r²SCAN+rVV10 of a compound of Sb, Te, Hg or Tl can be too wide as well as too narrow.", "With spin–orbit coupling a gap in r²SCAN+rVV10 is usually too narrow, so it needn't be nearer the real one than the gap without."], "caution": "Some of these results are doubtful; see the notes after them.", "values": {"sites": {"Ba": {"Vzz_1e21_V_per_m2": 1.04, "asymmetry": 0.54, "Vzz_axis": "along b", "isotope": "137Ba", "quadrupole_coupling_size_MHz": 5.95, "highest_NQR_line_MHz": 3.12}, "Y1": {"Vzz_1e21_V_per_m2": -1.16, "asymmetry": 0.35}, "Y2": {"Vzz_1e21_V_per_m2": -0.31, "asymmetry": 0.85}, "Te1": {"Vzz_1e21_V_per_m2": -3.93, "asymmetry": 0.61}, "Te2": {"Vzz_1e21_V_per_m2": -3.07, "asymmetry": 0.28}, "Te3": {"Vzz_1e21_V_per_m2": -4.02, "asymmetry": 0.18}, "Te4": {"Vzz_1e21_V_per_m2": -4.9, "asymmetry": 0.47}}}, "structure": {"cell": {"a": 13.708, "b": 4.458, "c": 16.193}, "sites": [["Ba", "4c", 0.2385, 0.25, 0.1695], ["Y", "4c", 0.059, 0.25, 0.3906], ["Y", "4c", 0.0815, 0.25, 0.9036], ["Te", "4c", 0.0914, 0.25, 0.5765], ["Te", "4c", 0.2956, 0.25, 0.8387], ["Te", "4c", 0.3723, 0.25, 0.5292], ["Te", "4c", 0.4726, 0.25, 0.284]], "relaxed_in": "r²SCAN+rVV10", "starting_structure": "a measured one from the Crystallography Open Database"}, "ground_state": {"method": "r²SCAN+rVV10", "program": "dft", "energy_above_hull_meV_per_atom": 0, "magnetic_order": "none"}, "notes_on_the_results": {"notes": ["Where the asymmetry is near 1, Vzz's sign and axis say little.", "The remaining notes are on the crystal's structure and ground state.", "The ground state's band edges weren't searched for again with spin–orbit coupling, so its gap with that may be too wide."]}, "run_times": {"this_property": ["r²SCAN+rVV10 single point with electric field gradients (28 atoms, 60 k-points): 30 s on 16 vCPUs (AMD EPYC)."]}}